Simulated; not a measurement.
{"material": "amorphous SiO₂/largely crystalline HfO₂ with an oxide layer of 75% P and 25% Ba", "family": "dipole layers between amorphous silica and largely crystalline hafnia", "design": {"dopant": "P", "codopant": "Ba", "share": 25}, "added_cations_1e14_per_cm2": {"Ba": 1.81, "P": 5.44}, "method": "Learned potentials made this structure. NEP89 quenched the two films, and PET-MAD relaxed them, and then, with every mass set to 25 u, melted the middle of the stack at 5000 K, held it at 3200 K for 4.5 ps, cooled it to 1400 K in 9 ps and then to 100 K, and relaxed it. r²SCAN at 500 eV (PAW, Γ point, dipole correction) then relaxed it for up to 12 steps, towards 0.12 eV/Å. Atoms tagged 0 stayed where the potentials put them, and those tagged 2 moved as one body. The undoped stacks' and crystalline oxides' values were calculated beforehand in the DFT code, with the same PAW files. A threshold shift is the vacuum step of a blank, which is the same stack with a layer of HfO₂, less this stack's. In trials with P alone, no chain of bonds joined the silica to the hafnia in 3 of 16 cells. The shift of such a cell is that of two separate faces with the oxide between them, and not of a bonded gate stack.", "check_against_measurements": "This method missed its check: for six elements, differences between mean shifts were 0.32 V off, where 0.25 was allowed and predicting no change gives 0.44. That supports a large change's direction, and not its size. The other quantities are unchecked. No measured shift was compared for Ba. No measured shift was compared for P.", "limits": "There is no silicon channel, gate metal or fixed charge, and the layer was put at the interface by hand. The potentials have no explicit long-range electrostatics. PET-MAD's energies favour large dipoles more than r²SCAN's do, so it probably exaggerates differences between layers. The slab's free faces can set its gap. The melt's height is fixed by an assumed volume for each oxide, which the added thickness mostly repeats.", "note": "This is one small glass. Its step scatters from glass to glass by 0.6 to 1.2 V, depending on the layer, so only the mean of many is a prediction. A state's shares are as the DFT code divides it among the atoms, and another division would give other shares.", "zero_of_the_shifts": "The blank only adds HfO₂ to HfO₂, which should shift nothing, yet its vacuum step lies 0.26 ± 0.05 V from that of the stack with no layer, for an unknown cause. So the zero of these shifts is unsure by about that much, and those from the blank were mostly more negative than the measured ones.", "threshold_shift_of_all_cells_V": {"mean": -0.817, "standard_error": 0.097, "cells": 127, "mean_from_the_stack_with_no_layer": -0.553}, "r2SCAN": {"vacuum_step_hafnia_less_silica_eV": 0.035, "slab_gap_eV": 4.002, "highest_filled_state_shares": {"O": 0.96, "Si": 0.0, "Hf": 0.04, "P": 0.0, "Ba": 0.0}, "lowest_empty_state_shares": {"O": 0.47, "Si": 0.0, "Hf": 0.53, "P": 0.0, "Ba": 0.0}, "threshold_shift_V": -1.003, "largest_force_left_eV_per_angstrom": 2.318, "dopants": {"Ba": {"effective_coordination_number": 6.84, "oxygen_bond_angstrom": 2.893, "share_of_its_oxygens_on_Si": 0.07, "share_of_its_oxygens_on_Hf": 0.79}, "P": {"effective_coordination_number": 3.9, "oxygen_bond_angstrom": 1.542, "share_of_its_oxygens_on_Si": 0.13, "share_of_its_oxygens_on_Hf": 0.7}}, "Si_O_Si_bridges": 45, "oxygens_on_one_Si": 6, "O_O_bonds": 0}, "structure_from_the_learned_potentials": {"cell_angstrom": [10.5, 10.5, 30.0], "elements": "O O O Si O O Si O O Si Si Si O O Si Si O Si O Si O Si Si Si O O Si O Si O O O Si Si O O Si O O Si O O Si O O O O O O O O O O Si O Si Si O O Si O O O O O O O O Si O O O O Hf Hf O O O O O O O O Hf Hf O O Hf O O O Hf O O O O Hf Hf O O O O Hf O Hf O O O Hf O Hf Hf O O O O O Hf Hf Hf O O O Hf Hf O O Hf O Hf O O O Hf O Hf O O O O Hf O Hf O O P O Ba O O O O Ba O O O P O O O O P P P O O P O O", "tags": "0110111100111100010000100000110111010111101111010000110011100111100010102121122122212112121111111122221112222122121112211221221112222211211222111111111111111111111111111", "positions_angstrom": [[9.99, 1.163, 5.206], [7.074, 0.775, 10.937], [4.898, 7.18, 13.264], [6.334, 0.602, 6.996], [10.422, 8.084, 9.092], [7.874, 5.367, 12.228], [8.248, 3.904, 11.6], [0.727, 9.39, 11.14], [8.33, 4.993, 7.698], [7.31, 4.896, 8.962], [0.248, 1.458, 8.984], [4.106, 7.472, 9.478], [8.544, 9.325, 10.248], [0.916, 2.385, 10.13], [10.016, 8.405, 7.586], [2.273, 7.023, 6.816], [2.165, 5.665, 5.918], [7.944, 6.719, 11.318], [5.89, 4.426, 8.282], [10.462, 2.546, 5.995], [2.137, 4.033, 7.987], [7.879, 7.685, 5.772], [2.512, 3.678, 13.855], [8.198, 4.75, 6.082], [9.816, 9.944, 7.086], [5.176, 10.099, 6.444], [4.969, 8.501, 6.666], [7.59, 0.715, 5.977], [6.75, 1.408, 12.389], [7.421, 6.304, 9.82], [8.616, 7.689, 7.21], [5.129, 1.637, 12.336], [0.872, 3.602, 11.176], [9.948, 8.568, 10.543], [2.608, 6.528, 8.341], [7.695, 3.773, 10.07], [9.007, 10.452, 5.761], [1.583, 3.285, 12.589], [4.007, 5.772, 9.858], [7.928, 0.216, 9.698], [3.145, 0.289, 10.895], [3.49, 7.952, 6.221], [5.53, 8.1, 12.157], [9.491, 7.259, 11.385], [9.233, 1.13, 9.456], [2.161, 5.64, 21.275], [8.546, 9.016, 5.009], [9.845, 3.905, 11.542], [6.987, 0.029, 8.361], [0.841, 7.789, 6.865], [8.214, 6.169, 5.239], [1.482, 3.083, 5.634], [3.061, 0.386, 13.373], [4.135, 0.365, 12.169], [6.249, 7.796, 5.928], [5.566, 3.624, 6.883], [2.628, 5.122, 9.194], [7.147, 7.834, 12.189], [1.3, 0.185, 8.972], [2.477, 4.132, 6.402], [10.492, 2.224, 7.578], [7.559, 2.79, 12.514], [5.13, 9.636, 12.395], [2.827, 8.499, 9.772], [9.872, 7.168, 19.866], [5.664, 2.043, 7.196], [4.088, 3.887, 6.255], [4.992, 8.235, 8.255], [2.022, 9.832, 10.184], [6.736, 4.058, 5.835], [1.605, 4.851, 10.412], [9.41, 3.754, 5.652], [3.41, 0.411, 22.977], [0.311, 2.484, 18.817], [1.998, 5.668, 23.462], [9.411, 2.803, 15.304], [7.429, 5.474, 21.261], [8.618, 2.17, 24.942], [8.62, 9.165, 24.943], [3.551, 6.464, 16.428], [0.882, 0.419, 23.177], [6.134, 3.92, 23.177], [0.56, 9.169, 24.989], [0.8, 5.813, 19.815], [9.914, 0.418, 24.569], [1.809, 8.964, 16.897], [9.934, 5.251, 15.89], [1.998, 9.168, 23.462], [4.872, 4.466, 20.149], [8.619, 5.67, 24.944], [4.902, 7.227, 19.918], [2.44, 4.896, 17.067], [4.324, 4.029, 16.987], [5.671, 5.328, 15.193], [9.293, 3.618, 17.69], [9.629, 1.109, 17.551], [7.728, 2.202, 17.699], [10.271, 9.974, 16.741], [8.662, 7.413, 22.985], [3.368, 9.166, 24.935], [8.662, 0.414, 22.986], [0.56, 2.169, 24.99], [4.612, 8.559, 21.218], [6.514, 9.33, 21.338], [6.314, 5.712, 19.607], [6.134, 0.421, 23.177], [3.409, 3.915, 22.979], [0.881, 3.918, 23.174], [4.662, 7.418, 24.564], [10.252, 4.177, 20.126], [7.25, 9.169, 23.47], [1.996, 2.169, 23.462], [6.904, 0.819, 18.882], [5.808, 2.168, 24.99], [7.288, 3.83, 19.174], [9.402, 8.514, 17.759], [9.247, 1.876, 19.99], [4.661, 0.417, 24.562], [9.914, 3.918, 24.568], [3.866, 6.094, 14.504], [7.172, 2.17, 21.43], [0.883, 7.418, 23.176], [6.135, 7.42, 23.179], [8.384, 3.676, 20.822], [4.662, 3.918, 24.563], [5.808, 5.668, 24.991], [1.458, 10.447, 15.064], [7.686, 0.397, 20.594], [7.011, 0.951, 16.161], [7.248, 2.169, 23.469], [3.367, 2.166, 24.933], [3.369, 5.67, 24.934], [0.562, 5.667, 24.989], [9.914, 7.417, 24.568], [2.364, 2.165, 21.3], [2.548, 0.316, 20.514], [3.411, 7.414, 22.978], [2.102, 3.906, 19.089], [1.429, 6.243, 18.073], [8.659, 3.917, 22.986], [7.249, 5.669, 23.471], [5.808, 9.17, 24.99], [3.197, 3.97, 20.835], [4.25, 10.087, 19.896], [8.999, 9.446, 20.007], [2.816, 0.777, 14.841], [2.52, 2.292, 14.798], [4.823, 8.956, 17.408], [2.718, 8.103, 14.542], [5.145, 7.789, 10.657], [6.136, 5.758, 17.54], [7.215, 0.491, 13.662], [8.231, 6.887, 14.998], [6.699, 3.508, 16.523], [3.858, 4.366, 13.361], [6.638, 9.117, 15.288], [8.899, 8.152, 19.207], [1.423, 0.807, 18.979], [8.915, 10.092, 15.255], [2.367, 9.06, 21.356], [0.932, 3.372, 16.833], [7.403, 10.421, 15.125], [5.687, 4.633, 16.582], [1.653, 8.692, 15.396], [7.534, 7.516, 19.061], [0.217, 8.3, 15.165], [9.974, 3.79, 16.253], [2.095, 4.841, 14.949], [3.853, 0.39, 15.814]]}, "structure_after_r2SCAN": {"cell_angstrom": [10.5, 10.5, 30.0], "elements": "O O O Si O O Si O O Si Si Si O O Si Si O Si O Si O Si Si Si O O Si O Si O O O Si Si O O Si O O Si O O Si O O O O O O O O O O Si O Si Si O O Si O O O O O O O O Si O O O O Hf Hf O O O O O O O O Hf Hf O O Hf O O O Hf O O O O Hf Hf O O O O Hf O Hf O O O Hf O Hf Hf O O O O O Hf Hf Hf O O O Hf Hf O O Hf O Hf O O O Hf O Hf O O O O Hf O Hf O O P O Ba O O O O Ba O O O P O O O O P P P O O P O O", "tags": "0110111100111100010000100000110111010111101111010000110011100111100010102121122122212112121111111122221112222122121112211221221112222211211222111111111111111111111111111", "positions_angstrom": [[9.99, 1.163, 5.206], [7.034, 0.772, 10.913], [4.571, 7.422, 13.319], [6.334, 0.602, 6.996], [10.373, 8.054, 9.098], [7.695, 5.338, 12.222], [8.157, 3.918, 11.59], [0.639, 9.29, 11.173], [8.33, 4.993, 7.698], [7.31, 4.896, 8.962], [0.203, 1.433, 8.975], [4.085, 7.461, 9.48], [8.476, 9.288, 10.248], [0.823, 2.431, 10.062], [10.016, 8.405, 7.586], [2.273, 7.023, 6.816], [2.165, 5.665, 5.918], [7.802, 6.704, 11.359], [5.89, 4.426, 8.282], [10.462, 2.546, 5.995], [2.137, 4.033, 7.987], [7.879, 7.685, 5.772], [2.173, 3.869, 13.708], [8.198, 4.75, 6.082], [9.816, 9.944, 7.086], [5.176, 10.099, 6.444], [4.969, 8.501, 6.666], [7.59, 0.715, 5.977], [6.644, 1.431, 12.331], [7.373, 6.301, 9.821], [8.616, 7.689, 7.21], [5.04, 1.741, 12.164], [0.74, 3.639, 11.099], [9.856, 8.502, 10.554], [2.608, 6.528, 8.341], [7.646, 3.75, 10.046], [9.007, 10.452, 5.761], [1.37, 3.169, 12.493], [3.983, 5.735, 9.846], [7.894, 0.193, 9.706], [2.87, 0.325, 11.132], [3.49, 7.952, 6.221], [5.388, 8.134, 12.175], [9.359, 7.224, 11.409], [9.197, 1.094, 9.438], [1.223, 5.643, 21.206], [8.546, 9.016, 5.009], [9.744, 4.031, 11.469], [6.987, 0.029, 8.361], [0.841, 7.789, 6.865], [8.214, 6.169, 5.239], [1.482, 3.083, 5.634], [3.414, 0.46, 13.708], [4.064, 0.441, 12.22], [6.249, 7.796, 5.928], [5.566, 3.624, 6.883], [2.599, 5.117, 9.2], [6.999, 7.786, 12.292], [1.246, 0.156, 9.031], [2.477, 4.132, 6.402], [10.492, 2.224, 7.578], [7.525, 2.757, 12.473], [5.078, 9.714, 12.169], [2.836, 8.543, 9.809], [9.013, 7.24, 19.942], [5.664, 2.043, 7.196], [4.088, 3.887, 6.255], [4.992, 8.235, 8.255], [1.933, 9.803, 10.271], [6.736, 4.058, 5.835], [1.53, 4.879, 10.381], [9.41, 3.754, 5.652], [2.406, 0.433, 22.859], [-0.563, 2.621, 18.639], [0.993, 5.69, 23.344], [8.732, 3.621, 14.903], [6.491, 5.527, 21.177], [7.614, 2.191, 24.824], [7.616, 9.187, 24.825], [2.709, 6.716, 16.256], [-0.122, 0.44, 23.059], [5.129, 3.942, 23.059], [-0.444, 9.191, 24.871], [-0.069, 5.872, 19.741], [8.91, 0.44, 24.451], [1.406, 9.338, 16.806], [9.85, 5.617, 16.247], [0.994, 9.19, 23.344], [3.93, 4.52, 20.104], [7.615, 5.692, 24.826], [3.983, 7.303, 19.846], [1.518, 5.244, 16.873], [3.367, 4.309, 17.03], [4.823, 5.417, 15.198], [8.501, 3.821, 17.479], [8.839, 1.356, 17.282], [6.908, 2.317, 17.687], [9.759, 10.139, 17.008], [7.658, 7.434, 22.867], [2.364, 9.188, 24.817], [7.658, 0.435, 22.868], [-0.444, 2.191, 24.872], [3.602, 8.6, 21.143], [5.515, 9.383, 21.195], [5.37, 5.766, 19.549], [5.13, 0.442, 23.059], [2.405, 3.937, 22.861], [-0.123, 3.94, 23.056], [3.658, 7.44, 24.446], [9.321, 4.222, 19.999], [6.246, 9.191, 23.352], [0.992, 2.191, 23.344], [5.968, 0.816, 18.7], [4.804, 2.19, 24.872], [6.407, 3.959, 19.075], [8.772, 8.632, 17.863], [8.195, 2.001, 19.631], [3.657, 0.439, 24.444], [8.91, 3.939, 24.45], [3.241, 6.409, 14.36], [6.251, 2.2, 21.294], [-0.121, 7.439, 23.058], [5.131, 7.442, 23.061], [7.473, 3.741, 20.72], [3.658, 3.94, 24.445], [4.804, 5.69, 24.873], [1.272, 10.795, 14.836], [6.663, 0.429, 20.455], [6.433, 1.214, 15.965], [6.244, 2.191, 23.351], [2.363, 2.188, 24.814], [2.365, 5.691, 24.816], [-0.442, 5.689, 24.871], [8.91, 7.439, 24.45], [1.32, 2.154, 21.075], [1.512, 0.284, 20.324], [2.407, 7.436, 22.859], [1.123, 4.035, 18.984], [0.846, 6.553, 18.216], [7.655, 3.938, 22.868], [6.245, 5.691, 23.353], [4.804, 9.192, 24.872], [2.236, 3.971, 20.712], [3.254, 10.13, 19.821], [8.111, 9.536, 20.044], [2.694, 1.05, 14.944], [2.475, 2.548, 14.684], [4.158, 9.021, 17.431], [2.18, 8.423, 14.402], [5.12, 7.688, 10.677], [5.289, 5.904, 17.51], [6.962, 0.501, 13.629], [7.954, 7.209, 15.199], [5.706, 3.568, 16.586], [3.321, 4.788, 13.091], [6.006, 9.294, 15.273], [8.094, 8.238, 19.239], [0.325, 0.661, 18.709], [8.297, 10.078, 15.507], [1.351, 9.081, 21.22], [0.228, 3.346, 16.69], [6.876, 10.53, 15.142], [4.778, 4.765, 16.589], [1.226, 9.178, 15.28], [6.74, 7.627, 18.958], [-0.241, 8.823, 15.162], [9.389, 4.094, 16.176], [1.524, 4.973, 14.723], [3.391, 0.754, 16.205]]}, "run_times": ["melt and quench of 2 cells with the learned potential PET-MAD, 64 runs (169 atoms): 2,009 to 7,471 s each on 4 vCPUs (AMD EPYC, Intel Xeon).", "r²SCAN relaxation, 128 runs (169 atoms): 152 to 1,384 s each on 16 vCPUs (AMD EPYC, Intel Xeon).", "HSE06 single point, 4 runs (169 atoms): 619 to 763 s each on 16 vCPUs (AMD EPYC)."]}